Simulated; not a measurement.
{"material": "amorphous As₃₅Si₁₄Te₅₁", "family": "selector and phase-change alloys", "design": {"base": "Te", "second": "As", "second_percent": 35, "third": "Si", "third_percent": 14, "fourth": null, "fourth_percent": 0}, "nominal_atomic_percent": {"As": 35.0, "Si": 14.0, "Te": 51.0}, "method": "One cell of this glass, which learned potentials quenched from the melt and DFT then relaxed. One cell's values scatter about the glass's. The melts were cooled under a load, which was chosen to bring six trial glasses near their measured densities. So fast a quench leaves more disorder than a real glass has, and the composition may really crystallise or unmix. VASP then calculated the cells in r²SCAN+rVV10 at one k-point, without spin. A cell counts as relaxed if no force is over 0.15 eV/Å. A learned potential proposes how the ions follow a strain or a field, and directions in which it slides are pinned. That can leave one cell's modulus a fifth too high. The moduli are Voigt's averages, an upper bound. Neighbours are counted within 0.4 Å of the sum of their covalent radii but not across four-membered rings, and their means are over the atoms. The mean bond length averages each kind of bond's median. The formation energy is from the elements' crystals and molecules, whose runs had their own cutoff and k-meshes, with no correction. The electrons' responses are plain r²SCAN's. The spectrum is of independent electrons on a finer mesh, with the empty bands raised by HSE06's shift. Tauc's line is fitted where α is 100,000 to 400,000 per cm. The index is at 1550 nm, from that spectrum alone. The index leaves out the defects' absorption, below the Tauc gap or under 0.25 eV in r²SCAN. A nearly gapless cell's index can be a fifth from the others'.", "check_against_measurements": {"summary": "Against measurements on chalcogenide films and glasses, this method's mean error, and its root-mean-square error in a change, were: density 3% low and 4% (32 cases, and 1 with no value); Young's modulus 14% low and 20% (32 cases); index 7% high and 11% (18 cases); dielectric constant κ 4% high and 24% (8 cases, and 2 with no value); Tauc gap 22% low and 29% (27 cases). Over amorphous materials of all sorts, they were 1% high and 2% for 50 bond lengths, and 1% high and 13% for 53 coordination numbers. Between like materials the Tauc gap did no better than predicting no change. There were too few cases to judge dielectric constant κ. No formation energy or thermal conductivity was compared.", "properties": {"density": {"bar": "met", "least_change_taken_as_resolved": "10%"}, "Young's modulus": {"bar": "missed, with an error in a change of 20%, against a bar of 13% and 44% for predicting no change", "least_change_taken_as_resolved": "22%"}, "refractive index": {"bar": "missed, with an error in a change of 11%, against a bar of 3.5% and 22% for predicting no change", "least_change_taken_as_resolved": "13%"}, "mean bond length": {"bar": "missed, with an error in a change of 2.7% among films, against a bar of 2% and 22% for predicting no change", "least_change_taken_as_resolved": "4%"}, "mean coordination number": {"bar": "missed, with an error in a change of 13% (15% among films), against a bar of 10% and 69% for predicting no change", "least_change_taken_as_resolved": "17%"}}, "failed": {"Tauc gap, between like materials": "an error in a change of 29%, against a bar of 9% and 24% for predicting no change"}}, "atoms_in_the_cell": {"As": 36, "Si": 14, "Te": 52}, "density_g_per_cm3": 4.866, "youngs_modulus_gpa": 17.288, "mean_coordination": 2.627, "mean_bond_length_angstrom": 2.562, "formation_energy_ev_per_atom": 0.066, "refractive_index": 3.441, "tauc_gap_ev": 1.125, "bulk_modulus_gpa": 14.941, "shear_modulus_gpa": 6.613, "hse06_gap_between_levels_at_gamma_ev": 0.391, "failures": ["It gave no response to a field. Its gap in r²SCAN is under 0.25 eV, which is too narrow for a finite field."], "structure_from_the_learned_potential": {"cubic_cell_side_angstrom": 14.691, "positions_angstrom": {"As": [[10.937, 4.47, 0.325], [13.638, 9.04, 7.558], [5.591, 9.12, 7.627], [3.559, 12.015, 3.884], [5.357, 6.601, 7.416], [4.437, 5.972, 0.523], [7.661, 4.235, 14.608], [7.892, 12.156, 6.384], [5.211, 3.673, 0.038], [9.19, 3.645, 7.953], [0.189, 1.401, 2.185], [2.303, 9.993, 13.162], [7.898, 10.129, 2.438], [6.398, 13.739, 9.437], [12.841, 5.203, 8.699], [2.035, 10.163, 4.637], [12.012, 7.601, 8.755], [12.279, 4.807, 13.003], [4.875, 12.878, 14.03], [1.153, 8.028, 7.822], [13.666, 8.237, 13.751], [14.338, 10.266, 10.539], [1.405, 8.522, 10.223], [6.927, 11.586, 10.522], [14.569, 10.443, 13.002], [8.799, 11.721, 13.55], [2.264, 0.923, 14.454], [9.162, 6.089, 7.635], [14.62, 1.829, 9.254], [8.198, 6.644, 5.418], [14.646, 6.666, 11.066], [1.648, 13.44, 3.13], [8.399, 13.991, 7.998], [12.127, 14.17, 3.128], [2.6, 0.828, 2.191], [1.058, 13.528, 13.84]], "Si": [[2.857, 12.291, 12.848], [6.81, 12.692, 12.617], [8.642, 12.367, 2.711], [6.421, 13.706, 5.365], [13.016, 13.47, 7.91], [7.499, 4.627, 2.272], [10.709, 2.128, 0.64], [13.32, 0.195, 5.047], [12.75, 2.566, 12.331], [1.013, 12.247, 1.196], [7.145, 6.049, 8.868], [10.853, 4.162, 9.591], [12.895, 8.405, 10.83], [8.007, 9.825, 0.075]], "Te": [[0.3, 3.669, 0.743], [4.568, 0.681, 13.243], [9.528, 5.026, 3.782], [10.134, 12.761, 4.714], [4.591, 10.42, 10.468], [6.06, 9.761, 5.142], [14.381, 5.886, 4.939], [6.244, 6.798, 2.233], [14.485, 12.837, 5.97], [3.84, 8.309, 4.136], [2.038, 4.447, 7.624], [8.291, 1.672, 0.005], [4.662, 4.03, 5.022], [1.582, 6.882, 2.621], [3.643, 5.962, 9.31], [12.89, 4.984, 1.981], [3.987, 13.49, 6.028], [2.446, 1.838, 8.438], [5.212, 6.893, 12.792], [11.285, 11.651, 8.166], [4.591, 4.073, 12.208], [10.758, 1.7, 3.128], [13.439, 8.46, 5.045], [14.266, 14.02, 10.044], [7.119, 3.685, 9.707], [9.891, 13.178, 0.688], [11.244, 1.834, 10.467], [10.732, 12.108, 10.794], [10.207, 5.584, 11.57], [2.812, 12.555, 10.336], [2.729, 4.345, 3.004], [7.321, 1.128, 6.386], [2.394, 10.281, 7.238], [9.51, 7.863, 14.486], [10.136, 8.838, 2.719], [6.239, 2.648, 3.254], [5.678, 9.602, 13.978], [11.887, 0.86, 7.014], [9.77, 8.773, 5.509], [7.43, 7.851, 10.65], [12.434, 0.771, 14.086], [8.178, 9.288, 8.322], [12.147, 4.639, 6.264], [0.195, 2.145, 4.673], [7.52, 0.229, 11.57], [6.496, 13.671, 2.831], [2.542, 10.257, 1.069], [0.493, 2.68, 11.668], [13.688, 8.732, 1.653], [10.916, 9.565, 12.078], [1.02, 6.64, 13.488], [13.332, 11.473, 1.751]]}}, "structure_relaxed_by_dft": {"cubic_cell_side_angstrom": 14.917, "positions_angstrom": {"As": [[11.6, 4.947, 0.248], [13.727, 8.991, 7.693], [5.684, 8.714, 8.005], [3.487, 12.052, 4.193], [5.59, 6.224, 7.45], [4.8, 6.873, 0.765], [7.983, 5.399, 0.054], [7.61, 13.017, 6.619], [5.624, 4.56, 0.395], [9.697, 3.788, 7.934], [0.049, 0.918, 2.097], [2.631, 9.996, 13.337], [7.613, 10.795, 2.571], [6.368, 14.26, 9.872], [13.476, 4.977, 8.751], [1.846, 10.308, 4.922], [12.435, 7.286, 8.899], [12.798, 4.781, 13.025], [5.15, 12.981, 14.396], [1.132, 8.195, 7.831], [14.2, 8.116, 13.937], [14.817, 10.122, 10.722], [1.598, 8.348, 10.261], [7.063, 12.008, 10.59], [0.155, 10.344, 13.193], [9.067, 12.266, 13.971], [2.388, 0.62, 14.867], [9.403, 6.28, 7.911], [14.821, 1.57, 9.326], [8.525, 6.973, 5.635], [0.259, 6.44, 11.127], [1.548, 13.276, 3.235], [8.085, 14.873, 8.15], [11.533, 14.652, 3.019], [2.461, 0.482, 2.417], [1.251, 13.455, 14.148]], "Si": [[3.136, 12.34, 13.202], [6.967, 12.645, 12.879], [7.985, 13.131, 2.723], [5.899, 14.386, 5.687], [12.794, 13.541, 7.881], [8.014, 5.33, 2.462], [10.825, 2.714, 0.544], [12.946, 0.057, 4.932], [12.914, 2.413, 12.514], [1.234, 12.097, 1.209], [7.335, 5.832, 9.001], [11.389, 4.092, 9.605], [13.437, 8.166, 10.901], [8.145, 10.433, 0.254]], "Te": [[0.419, 3.111, 0.566], [4.758, 0.612, 13.792], [10.127, 6.013, 3.762], [9.685, 13.327, 4.672], [4.743, 10.929, 10.088], [5.816, 9.779, 5.646], [14.748, 5.952, 5.179], [6.418, 7.258, 2.841], [13.826, 12.714, 5.706], [3.672, 8.41, 4.587], [2.29, 3.776, 7.105], [8.612, 2.926, 14.269], [4.9, 3.697, 4.71], [2.525, 6.341, 2.032], [3.609, 5.435, 9.003], [13.675, 4.995, 1.812], [3.538, 13.681, 6.263], [2.483, 1.52, 8.662], [4.725, 6.821, 11.869], [10.887, 12.117, 8.762], [4.873, 4.24, 12.795], [10.758, 2.221, 3.06], [13.364, 8.306, 5.194], [14.468, 13.904, 9.722], [7.76, 3.454, 9.737], [8.869, 14.281, 0.674], [11.441, 1.761, 10.583], [11.657, 11.713, 11.4], [10.683, 5.494, 11.622], [3.027, 12.998, 10.783], [2.895, 3.681, 2.77], [6.336, 1.596, 6.964], [2.016, 10.645, 7.502], [9.968, 8.695, 0.567], [10.15, 10.164, 2.927], [7.2, 3.077, 3.265], [6.339, 9.846, 13.615], [11.686, 0.741, 7.024], [9.58, 9.374, 6.058], [7.309, 7.4, 11.053], [12.145, 0.864, 14.367], [8.263, 9.262, 8.535], [12.8, 4.325, 6.307], [14.683, 1.846, 4.515], [7.64, 0.179, 11.995], [5.9, 14.468, 3.159], [2.836, 10.132, 1.032], [0.438, 2.122, 11.858], [14.066, 8.632, 1.619], [11.123, 9.044, 11.706], [1.313, 6.499, 13.566], [13.7, 11.361, 1.501]]}}, "run_times": ["melt and quench on a learned NEP in LAMMPS, and an anneal on PET-MAD-S 1.6, 6 runs (98 to 102 atoms): 984 to 1,460 s each on 4 vCPUs (AMD EPYC).", "r²SCAN+rVV10 relaxation in VASP, 6 runs (98 to 102 atoms): 393 to 2,554 s each on 16 vCPUs (AMD EPYC, Intel Xeon).", "r²SCAN response to a field in VASP, with no result, 3 runs: 88 to 6,039 s each on 16 vCPUs (AMD EPYC, Intel Xeon).", "r²SCAN+rVV10 elastic constants in VASP, 6 runs (98 to 102 atoms): 950 to 1,432 s each on 16 vCPUs (AMD EPYC, Intel Xeon).", "HSE06 levels in VASP, 4 runs (98 to 102 atoms): 189 to 224 s each on 16 vCPUs (AMD EPYC, Intel Xeon).", "r²SCAN optical spectrum in VASP, 4 runs (98 to 102 atoms): 444 to 583 s each on 16 vCPUs (AMD EPYC, Intel Xeon).", "r²SCAN response to a field in VASP (102 atoms): 1,365 s on 16 vCPUs (Intel Xeon).", "r²SCAN+rVV10 force constants in VASP (102 atoms): 1,026 s on 16 vCPUs (Intel Xeon)."]}